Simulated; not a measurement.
{"formula": "C9H12Cl2CuN4", "space_group": "P-1", "property": "effective masses", "method": {"name": "r²SCAN+rVV10 without spin–orbit coupling or phonons, as the bare bands' conductivity masses, averaged over each edge's carriers at 300 K", "program": "The DFT code and BoltzTraP2 26.3.1"}, "notes": ["A carrier's mass is the harmonic mean over directions.", "The distance to the next band is the least at one k-point, among the states within 0.1 eV of the edge.", "A density-of-states mass is that of one band with both spins which would hold as many carriers.", "The moments are held in their order, which a real crystal may have lost at 300 K. Another order, even of nearly the same energy, can halve or double a heavy mass.", "Values are capped at 50 mₑ. A heavier mass is only rough, and the interpolation's noise can make it far too light.", "Coordinates of k are in the reciprocal axes of the conventional cell.", "The remaining notes are on the crystal's structure and ground state.", "r²SCAN binds monovalent Cu in halides too weakly against divalent Cu and the metal, by 0.3 to 0.5 eV for each Cu atom in our tests against measurement. So it makes the real CuCl, CuBr and CuI unstable, and halides with less Cu too stable.", "Without a U, the gap in r²SCAN+rVV10 of a compound with moments on an open d shell can be several times too narrow.", "r²SCAN+rVV10 can choose the wrong magnetic order, or give one to a crystal that really has none."], "caution": "Some of these results are doubtful; see the notes after them.", "values": {"electron_mass_mₑ": 40, "electron_masses_by_direction_mₑ": {"at 3° from [01−1]": 15, "at 19° from [1−1−1]": "over 50", "at 18° from [110]": "over 50"}, "electron_density_of_states_mass_mₑ": 12, "effective_density_of_conduction_states_at_300_K_per_cm3": 1.1e+21, "conduction_bottom_at": "zone-boundary point k = (0.5, 0.5, 0.5)", "distance_to_the_next_conduction_band_of_its_spin_eV": 0.01, "distance_to_the_conduction_bottom_of_the_other_spin_eV": 1.88, "hole_mass_mₑ": 13, "hole_masses_by_direction_mₑ": {"at 19° from [1−1−1]": 7.3, "at 11° from [11−1]": 16, "at 11° from [101]": 32}, "hole_density_of_states_mass_mₑ": 6.8, "effective_density_of_valence_states_at_300_K_per_cm3": 4.4e+20, "valence_top_at": "near k = (0.4, 0.05, −0.24)", "distance_to_the_next_valence_band_of_its_spin_eV": 0.0, "distance_to_the_valence_top_of_the_other_spin_eV": 0.28}, "structure": {"cell": {"a": 8.118, "b": 9.127, "c": 9.236, "alpha": 66.61, "beta": 64.41, "gamma": 78.57}, "sites": [["Cu", "2i", 0.1617, 0.3773, 0.1311], ["C", "2i", 0.0236, 0.951, 0.1985], ["C", "2i", 0.0592, 0.6789, 0.5187], ["C", "2i", 0.0918, 0.0709, 0.6197], ["C", "2i", 0.1997, 0.6244, 0.3949], ["C", "2i", 0.2431, 0.9845, 0.5463], ["C", "2i", 0.2687, 0.4868, 0.4909], ["C", "2i", 0.3054, 0.0633, 0.3676], ["C", "2i", 0.423, 0.3763, 0.4368], ["C", "2i", 0.4711, 0.0226, 0.2342], ["N", "2i", 0.0432, 0.584, 0.6765], ["N", "2i", 0.0672, 0.1944, 0.4867], ["N", "2i", 0.1689, 0.4656, 0.6578], ["N", "2i", 0.1962, 0.1912, 0.3314], ["H", "2i", -0.0143, 0.1499, 0.8333], ["H", "2i", -0.0211, 0.0604, 0.1177], ["H", "2i", 0.1673, 0.9623, 0.1678], ["H", "2i", 0.1992, 0.3914, 0.7614], ["H", "2i", 0.2467, 0.6729, 0.2572], ["H", "2i", 0.3011, 0.8776, 0.6155], ["H", "2i", 0.3742, 0.2606, 0.4665], ["H", "2i", 0.5117, 0.3546, 0.5052], ["H", "2i", 0.4484, 1.0706, 0.7049], ["H", "2i", 0.4378, 0.979, 0.1562], ["H", "2i", 0.5545, 0.1272, 0.1471], ["H", "2i", 0.4963, 0.5744, 0.7005], ["Cl", "2i", 0.1765, 0.6365, 0.9616], ["Cl", "2i", 0.3422, 0.2786, 0.9292]], "relaxed_in": "r²SCAN+rVV10", "starting_structure": "a measured one from the Crystallography Open Database"}, "ground_state": {"method": "r²SCAN+rVV10", "program": "dft", "energy_above_hull_meV_per_atom": 232, "magnetic_order": "ferromagnetic", "kind_of_order_is_decided_in_this_method": false}, "notes_on_the_results": {"notes": ["Electrons, whose edge lies at the zone-boundary point k = (0.5, 0.5, 0.5): 15.3 mₑ at 3° from [01−1], 180 at 19° from [1−1−1] and 210 at 18° from [110], with a harmonic mean of 39.6. Their density-of-states mass, that of one band with both spins which would hold as many carriers as all their valleys do, is 12.2 mₑ. At the edge's own wavevector, the next band of its spin lies 0.02 eV higher. Among the states within 0.1 eV of the edge, that vertical distance falls to about 0.01 eV. The other spin's edge lies about 1.88 eV higher.", "HSE06 puts the conduction bottom at zone-boundary point k = (0.5, 0, 0), so the electrons' masses may differ from these.", "HSE06 puts the valence top at zone-boundary point k = (0.5, 0, 0), so the holes' masses may differ from these.", "The gap of these bands, 1.47 eV, is well under HSE06's, 3.17, but HSE06 can overstate the gaps of such compounds, so either may be the nearer.", "The remaining notes are on the crystal's structure and ground state.", "Its volume ends 7% smaller than in the measured structure from which it began. The calculation leaves out thermal and zero-point expansion.", "The magnetic order is undecided, since the lowest states are too close to rank with confidence.", "The gap depends on the order: in r²SCAN+rVV10 and on the same k-points, another state, with opposed spins and no net moment, has a gap that is 0.05 eV wider."], "on_the_method": {"known_error": "We have no test on magnets or on crystals of molecules or on bands as narrow as its electrons' and holes', whose masses depend strongly on the functional, and whose real carriers often hop as small polarons."}}, "run_times": {"this_property": ["r²SCAN+rVV10 single point with band energies, 5 runs (56 atoms, 72 k-points, spin-polarised): from 24 s (bands at 2 k-points) to 5.4 min (bands at 267 k-points) on 16 vCPUs, summing to 11 min.", "BoltzTraP2, band interpolation and Boltzmann transport (56 atoms, 10 bands, 278 irreducible k-points): 4 s on 4 vCPUs (AMD EPYC).", "Together these used 2.9 vCPU-hours."]}}